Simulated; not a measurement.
{"stack_from_the_bottom_up": "Mo(110) | Rh2Si(010)", "subject": "The electrical resistance and the adhesion of a clean, sharp join of two conductors, as at the floor of a via in a chip's wiring.", "series": ["Sharp joins with Mo(110) (what changes is the other conductor, and with it the match of the lattices)", "Sharp joins with Rh2Si(010) (what changes is the other conductor, and with it the match of the lattices)"], "method": {"structure": "Plane-wave PAW r²SCAN in our DFT code, at 0 K, with a smooth cutoff centred on 450 eV and no spin–orbit coupling. The slab has 60 atoms and 41 Å², with vacuum beyond it and a dipole correction. Its crystals share one plane lattice, at which each bulk was relaxed along the normal. Each lead's outer planes keep that bulk's spacing, and the upper ones move as one block. The rest was relaxed with 20 k-points in the plane and 0.2 eV of Gaussian smearing, without spin.", "search": "The learned potentials PET-MAD-XS and PET-MAD proposed forms, in 360 relaxations and short anneals. Those varied each crystal's translation and twin, and the number of each lead's atoms at its face (by whole formula units), which come from or go to its bulk. 2 of 2 independent searches ended within 0.01 J/m² of PET-MAD's lowest. r²SCAN relaxed 1 form, and the lowest that kept both leads' crystals whole is given. The faces, their terminations and orientation, and the repeat were chosen, and not searched. The interfaces were kept sharp, so mixing and reaction weren't tried.", "resistance": "Landauer transmission at zero bias between two semi-infinite perfect crystals, from plane-wave PAW DFT in our DFT code, in r²SCAN, PBEsol and LAK (the meta-GGA of Lebeda, Aschebrock and Kümmel), all on one structure. The junction's potential comes from a slab of 126 atoms, with about 15 Å or more of each crystal, k-points that span 38 Å or more, a Gaussian smearing of 0.1 eV and no search for lower electronic states. Each crystal's potential comes from a bulk run of its own. The plane waves fade out smoothly around 450 eV in r²SCAN, 360 eV in PBEsol and 570 eV in LAK. The conductance per area, G, is averaged over the electrons' energies at 300 K, with the atoms at rest, and is summed over 110 inequivalent k-points in r²SCAN, on a fixed mesh of 18×12. With G₁ and G₂ the perfect crystals' ballistic conductances, the specific resistance is 1/G − (1/G₁ + 1/G₂)/2, a formula that takes the arriving electrons' directions to be randomised. 1 fΩ m² is 10⁻¹⁵ Ω m².", "adhesion": "The work of adhesion parts two materials. A bare lead is left with a perfect, pure face, for which any atoms come from or go to its bulk. Each half keeps the stack's plane lattice, and was shaken and relaxed by r²SCAN, with no search for reconstructions. The energies are single points with 42 k-points and 0.15 eV of smearing, extrapolated to none, each with a search for lower electronic states, which tries other magnetic orders in r²SCAN only. PBEsol and RPBE use r²SCAN's structures, scaled evenly to their own mean volume of the two leads."}, "checks_and_errors": {"resistance": "This method missed its lab check. On sharp joins of 27 pairs of elemental metals, the main method differed from the resistances measured in cold, mostly sputtered multilayers by a factor of 1.8 on average, with 16 too high, and several off by over threefold. A magnet counted by a quarter of the sum of its two spins' resistances. Without the 4 pairs that mix most in those samples the mean factor was 1.6. Where two pairs' measurements differ by over 75%, it ordered them rightly 83% of the time. Through a layer of h-BN it was many orders of magnitude under the one measurement, whose transferred sheet may not have been in clean contact. We found no usable measurement for a conducting liner, a residue or a compound's join. As a second code, SIESTA with TBtrans repeated 88 of our smaller junctions in PBEsol, on the same structures and by the same formula. Of those, 53 had a liner or residue, and 81 were drawn at random. It gave no result on 2 more. It hadn't finished 2 more. Our DFT code's whole resistance differed from SIESTA's by a median 1.9%, and by at most 17%.", "adhesion": "Works of adhesion missed our lab check, on 12 similar pairs, nearly all with Cu. Clean cells at 0 K differed from the measurements, most of which were made hot, by 99% of their size on average (10 too high).", "our_tests_of_these_stacks": "In 12 stacks, longer leads with refined k-points moved the resistance by under 4%, but by 9% through graphene. In eight, denser k-points moved the work by under 1%. Relaxing 4 Å more of each lead moved the work by up to 3%, and the resistance by up to 4% in six joins and by 5, 9 and 21% through three crystalline films. In 12 joins drawn at random, a search of twice the effort from another seed found a form over 0.01 J/m² lower once, by 0.02 J/m². Another orientation can change both values far more. ", "limits": "A real join is often rough, mixed or contaminated. A small repeat has no widely spaced misfit dislocations, and fixes the crystals' orientation and strain."}, "layers_in_r²SCAN": {"lower Mo": {"crystal": "bcc", "surface_cells": 6, "principal_strains_in_the_plane_percent": [0.0, -2.3], "strain_along_the_normal_percent": 1.0}, "upper Rh2Si": {"crystal": "space group Pnma", "axes_of_its_indices_A": [5.5, 3.9, 7.4], "surface_cells": 1, "principal_strains_in_the_plane_percent": [2.4, 0.0], "strain_along_the_normal_percent": -1.3, "least_angle_between_its_closest_rows_and_those_of_the_crystal_below_deg": 5}, "atoms_added_to_the_lower_and_the_upper_lead's_perfect_face": [0, 0]}, "resistance": {"by_method": {"r²SCAN": {"specific_resistance_fOhm_m2": 2.6, "conductance_per_fOhm_m2": 0.247, "perfect_crystal's_ballistic_conductance_per_fOhm_m2": {"lower Mo": 1.18, "upper Rh2Si": 0.488}, "percent_of_channels_reflected": {"lower Mo": 79.2, "upper Rh2Si": 49.4}, "percent_that_must_reflect_for_want_of_a_channel_at_the_same_wavevector_of_this_cell": {"lower Mo": 60.0, "upper Rh2Si": 2.0}, "change_in_the_resistance_on_every_other_k_point_percent": 1.9}, "PBEsol": {"specific_resistance_fOhm_m2": 2.47, "conductance_per_fOhm_m2": 0.2575, "perfect_crystal's_ballistic_conductance_per_fOhm_m2": {"lower Mo": 1.23, "upper Rh2Si": 0.497}, "percent_of_channels_reflected": {"lower Mo": 79.1, "upper Rh2Si": 48.2}, "percent_that_must_reflect_for_want_of_a_channel_at_the_same_wavevector_of_this_cell": {"lower Mo": 60.0, "upper Rh2Si": 1.0}, "change_in_the_resistance_on_every_other_k_point_percent": 3.7}, "LAK": {"specific_resistance_fOhm_m2": 2.75, "conductance_per_fOhm_m2": 0.2363, "perfect_crystal's_ballistic_conductance_per_fOhm_m2": {"lower Mo": 1.13, "upper Rh2Si": 0.482}, "percent_of_channels_reflected": {"lower Mo": 79.2, "upper Rh2Si": 51.0}, "percent_that_must_reflect_for_want_of_a_channel_at_the_same_wavevector_of_this_cell": {"lower Mo": 58.0, "upper Rh2Si": 2.0}, "change_in_the_resistance_on_every_other_k_point_percent": -0.4}}, "range_across_methods_as_percent_of_their_mean": 10.8, "what_it_adds_to_a_via_of_10_by_10_nm_in_r²SCAN_ohm": 26.0, "specific_resistance_if_the_join_scattered_every_electron_at_random_from_r²SCAN's_leads_fOhm_m2": 1.45}, "adhesion": {"lower Mo | upper Rh2Si": {"work_of_adhesion_J_m2": {"r²SCAN": 4.7, "PBEsol": 5.01, "RPBE": 3.96}, "work_functions_of_the_parted_faces_in_r²SCAN_eV": {"lower half": 4.61, "upper half": 4.8}}}, "with_copper_for_comparison": {"Cu(111) | Mo(110)": {"specific_resistance_fOhm_m2": {"r²SCAN": 1.46, "PBEsol": 1.39, "LAK": 1.53}, "work_of_adhesion_J_m2": {"r²SCAN": 3.58, "PBEsol": 3.82, "RPBE": 2.85}}, "Cu(111) | Rh2Si(010)": {"specific_resistance_fOhm_m2": {"r²SCAN": 2.06, "PBEsol": 2.01, "LAK": 2.11}, "work_of_adhesion_J_m2": {"r²SCAN": 2.93, "PBEsol": 3.15, "RPBE": 2.19}}}, "bonds_and_charges_in_r²SCAN": {"lower Mo | upper Rh2Si": {"spacing_of_the_two_first_layers_A": 2.18, "their_ranges_of_heights_A": [0.1, 0.09], "pairs_of_the_two_materials": {"Mo-Si": {"shortest_A": 2.6, "within_3.07_A": {"per_nm2": 14.6, "mean_A": 2.75}}, "Mo-Rh": {"shortest_A": 2.54, "within_3.44_A": {"per_nm2": 36.4, "mean_A": 2.86}}}, "atoms_at_the_interface": {"lower Mo": {"Mo": {"atoms": 6, "mean_bader_charge_e": 0.23}}, "upper Rh2Si": {"Si": {"atoms": 2, "mean_bader_charge_e": 0.58}, "Rh": {"atoms": 4, "mean_bader_charge_e": -0.61}}}}, "the leads' deeper relaxed planes": {"lower Mo": {"Mo": {"atoms": 12, "mean_bader_charge_e": 0.02}}, "upper Rh2Si": {"Si": {"atoms": 4, "mean_bader_charge_e": 0.96}, "Rh": {"atoms": 8, "mean_bader_charge_e": -0.5}}}, "net_bader_charge_e_per_nm2": {"lower Mo": 3.6, "upper Rh2Si": -3.6}}, "structure": {"about": "The relaxed slab. Its first 12 atoms and its next 12 are perfect crystal, which the lower and the upper lead continue.", "cell_A": [[5.4587, 0.0, 0.0], [0.0, 7.54, 0.0], [0.0, 0.0, 33.0]], "atoms_A": [["Mo", 3.639, 5.027, 8.75], ["Mo", 2.729, 0.0, 8.75], ["Mo", 1.82, 2.513, 8.75], ["Mo", 0.91, 5.027, 8.75], ["Mo", 0.0, 0.0, 8.75], ["Mo", 4.549, 2.513, 8.75], ["Mo", 4.549, 6.283, 6.5], ["Mo", 3.639, 1.257, 6.5], ["Mo", 2.729, 3.77, 6.5], ["Mo", 1.82, 6.283, 6.5], ["Mo", 0.91, 1.257, 6.5], ["Mo", 0.0, 3.77, 6.5], ["Si", 4.817, 6.035, 23.49], ["Si", 2.088, 3.896, 23.49], ["Rh", 3.732, 0.796, 23.49], ["Rh", 1.003, 1.595, 23.49], ["Rh", 1.743, 6.329, 23.49], ["Rh", 4.472, 3.602, 23.49], ["Si", 2.376, 0.126, 25.425], ["Si", 5.105, 2.265, 25.425], ["Rh", 3.46, 5.365, 25.425], ["Rh", 0.731, 4.566, 25.425], ["Rh", 5.449, 7.372, 25.425], ["Rh", 2.72, 2.559, 25.425], ["Mo", 1.827, 2.514, 13.237], ["Mo", 0.902, 5.031, 13.257], ["Mo", 0.015, 0.002, 13.234], ["Mo", 4.545, 2.508, 13.248], ["Mo", 3.619, 5.036, 13.229], ["Mo", 2.732, 0.006, 13.26], ["Mo", 2.727, 3.769, 11.007], ["Mo", 1.82, 6.285, 10.985], ["Mo", 0.911, 1.258, 11.004], ["Mo", 0.0, 3.771, 10.989], ["Mo", 4.549, 6.283, 11.005], ["Mo", 3.642, 1.257, 10.993], ["Si", 2.464, 0.054, 17.66], ["Si", 5.047, 2.32, 17.683], ["Rh", 3.441, 5.348, 17.647], ["Rh", 0.773, 4.575, 17.675], ["Rh", 0.002, 7.411, 17.609], ["Rh", 2.619, 2.472, 17.695], ["Si", 4.841, 6.029, 19.617], ["Si", 2.088, 3.91, 19.65], ["Rh", 3.73, 0.771, 19.61], ["Rh", 0.953, 1.603, 19.653], ["Rh", 1.732, 6.351, 19.613], ["Rh", 4.45, 3.618, 19.606], ["Si", 2.369, 0.131, 21.56], ["Si", 5.097, 2.267, 21.562], ["Rh", 3.445, 5.386, 21.554], ["Rh", 0.718, 4.554, 21.552], ["Rh", 5.445, 7.364, 21.567], ["Rh", 2.726, 2.555, 21.561], ["Mo", 4.534, 6.278, 15.466], ["Mo", 3.701, 1.227, 15.497], ["Mo", 2.713, 3.8, 15.487], ["Mo", 5.389, 3.757, 15.424], ["Mo", 1.786, 6.287, 15.518], ["Mo", 0.96, 1.301, 15.525]]}, "run_times": ["r²SCAN relaxation of a bulk crystal, in our DFT code (1 atoms): 4 s on 8 vCPUs (AMD EPYC).", "r²SCAN relaxation of a bulk crystal, in our DFT code (12 atoms): 22 s on 16 vCPUs (AMD EPYC).", "r²SCAN relaxation of the bulk crystals on their common plane lattice, in our DFT code (12 atoms): 33 s on 16 vCPUs (AMD EPYC).", "search for the stack's forms with the learned potentials PET-MAD-XS and PET-MAD, 2 runs (60 atoms): 250 to 296 s each on 16 vCPUs (AMD EPYC, Intel Xeon).", "r²SCAN relaxation of the stack, in our DFT code (60 atoms): 428 s on 16 vCPUs (Intel Xeon).", "r²SCAN single point, in our DFT code, 3 runs (30 to 60 atoms): 368 to 696 s each on 16 vCPUs (AMD EPYC, Intel Xeon).", "r²SCAN relaxation of one of the parted halves, in our DFT code, 2 runs (30 atoms): 32 to 44 s each on 16 vCPUs (AMD EPYC, Intel Xeon).", "PBEsol relaxation of a bulk crystal, in our DFT code (1 atoms): 6 s on 8 vCPUs (AMD EPYC).", "PBEsol relaxation of a bulk crystal, in our DFT code (12 atoms): 23 s on 16 vCPUs (AMD EPYC).", "PBEsol single point, in our DFT code, 3 runs (30 to 60 atoms): 223 to 652 s each on 16 vCPUs (Intel Xeon).", "RPBE relaxation of a bulk crystal, in our DFT code (1 atoms): 6 s on 8 vCPUs (AMD EPYC).", "RPBE relaxation of a bulk crystal, in our DFT code (12 atoms): 70 s on 16 vCPUs (Intel Xeon).", "RPBE single point, in our DFT code, 3 runs (30 to 60 atoms): 214 to 637 s each on 16 vCPUs (Intel Xeon).", "r²SCAN transmission in our DFT code (126 atoms): 54 s on one H100.", "PBEsol transmission in our DFT code (126 atoms): 47 s on one H100.", "LAK transmission in our DFT code (126 atoms): 76 s on one H100."]}